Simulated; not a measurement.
{"series": "Responses to fields and strains: Al0.75Sc0.25N with 1 X on cation sites and 1 Hf on cation sites, in a cell of 48 formula units, stress-free", "what_changes": "the element X", "about": "These values are gathered from the members' own records, and the series may have further members that aren't given here. A pair of members is compared in the methods that have both. The methods disagree on it if two put it in opposite orders, each by more than any stated margin, and it's otherwise too close to tell if one is within that margin. Signs are counted likewise. A percentage is null where the mean size is within the margin. Agreement between methods doesn't show that they're right.", "quantities": [{"quantity": "the wurtzite phase's static permittivity along c", "methods_and_checks": ["DFT, for one domain at 0 K, from structures that the learned potential PET-MAD proposed. Each functional has its own relaxations. Against measurements, the static permittivity of stress-free cells in r²SCAN+rVV10 had errors of −35 to +15% (9 values) in AlN and its alloys."], "members": [{"member": "Mg", "r²SCAN+rVV10": 12.23, "r²SCAN": 12.24, "PBEsol": 13.09, "LDA": 12.88, "HSE06": 12.12}, {"member": "Ca", "r²SCAN+rVV10": 12.33, "r²SCAN": 12.36, "PBEsol": 13.21, "LDA": 12.99, "HSE06": 12.22}, {"member": "Zn", "r²SCAN+rVV10": 12.24, "r²SCAN": 12.26, "PBEsol": 13.1, "LDA": 12.87, "HSE06": 12.13}], "agreement": {"margin": 0.05, "all methods": {"on_each_member's_sign": {"agree": 3, "disagree": 0}, "on_each_pair's_order": {"agree": 2, "disagree": 0, "too_close_to_tell": 1}}, "r²SCAN against r²SCAN+rVV10": {"on_each_member's_sign": {"agree": 3, "disagree": 0}, "on_each_pair's_order": {"agree": 2, "disagree": 0, "too_close_to_tell": 1}, "mean_difference": 0.02, "mean_absolute_difference_as_percent_of_the_mean_size": 0.2, "mean_absolute_difference_in_changes_between_members_as_percent_of_their_mean_size": 20.0}, "PBEsol against r²SCAN+rVV10": {"on_each_member's_sign": {"agree": 3, "disagree": 0}, "on_each_pair's_order": {"agree": 2, "disagree": 0, "too_close_to_tell": 1}, "mean_difference": 0.867, "mean_absolute_difference_as_percent_of_the_mean_size": 7.1, "mean_absolute_difference_in_changes_between_members_as_percent_of_their_mean_size": 20.0}, "LDA against r²SCAN+rVV10": {"on_each_member's_sign": {"agree": 3, "disagree": 0}, "on_each_pair's_order": {"agree": 2, "disagree": 0, "too_close_to_tell": 1}, "mean_difference": 0.647, "mean_absolute_difference_as_percent_of_the_mean_size": 5.3, "mean_absolute_difference_in_changes_between_members_as_percent_of_their_mean_size": 30.0}, "HSE06 against r²SCAN+rVV10": {"on_each_member's_sign": {"agree": 3, "disagree": 0}, "on_each_pair's_order": {"agree": 2, "disagree": 0, "too_close_to_tell": 1}, "mean_difference": -0.11, "mean_absolute_difference_as_percent_of_the_mean_size": 0.9, "mean_absolute_difference_in_changes_between_members_as_percent_of_their_mean_size": 0.0}}}, {"quantity": "the wurtzite phase's e33, in C/m²", "methods_and_checks": ["DFT, for one domain at 0 K, from structures that the learned potential PET-MAD proposed. Each functional has its own relaxations. Against measurements, the constants e of stress-free cells in r²SCAN+rVV10 had errors of −13 to +24% (14 values) in AlN and its alloys."], "members": [{"member": "Mg", "r²SCAN+rVV10": 2.27, "r²SCAN": 2.19, "PBEsol": 2.39, "LDA": 2.52, "HSE06": 2.28}, {"member": "Ca", "r²SCAN+rVV10": 2.23, "r²SCAN": 2.16, "PBEsol": 2.36, "LDA": 2.48, "HSE06": 2.25}, {"member": "Zn", "r²SCAN+rVV10": 2.23, "r²SCAN": 2.15, "PBEsol": 2.35, "LDA": 2.48, "HSE06": 2.25}], "agreement": {"margin": 0.015, "all methods": {"on_each_member's_sign": {"agree": 3, "disagree": 0}, "on_each_pair's_order": {"agree": 2, "disagree": 0, "too_close_to_tell": 1}}, "r²SCAN against r²SCAN+rVV10": {"on_each_member's_sign": {"agree": 3, "disagree": 0}, "on_each_pair's_order": {"agree": 2, "disagree": 0, "too_close_to_tell": 1}, "mean_difference": -0.0767, "mean_absolute_difference_as_percent_of_the_mean_size": 3.4, "mean_absolute_difference_in_changes_between_members_as_percent_of_their_mean_size": 25.0}, "PBEsol against r²SCAN+rVV10": {"on_each_member's_sign": {"agree": 3, "disagree": 0}, "on_each_pair's_order": {"agree": 2, "disagree": 0, "too_close_to_tell": 1}, "mean_difference": 0.123, "mean_absolute_difference_as_percent_of_the_mean_size": 5.5, "mean_absolute_difference_in_changes_between_members_as_percent_of_their_mean_size": 25.0}, "LDA against r²SCAN+rVV10": {"on_each_member's_sign": {"agree": 3, "disagree": 0}, "on_each_pair's_order": {"agree": 2, "disagree": 0, "too_close_to_tell": 1}, "mean_difference": 0.25, "mean_absolute_difference_as_percent_of_the_mean_size": 11.1, "mean_absolute_difference_in_changes_between_members_as_percent_of_their_mean_size": 0.0}, "HSE06 against r²SCAN+rVV10": {"on_each_member's_sign": {"agree": 3, "disagree": 0}, "on_each_pair's_order": {"agree": 2, "disagree": 0, "too_close_to_tell": 1}, "mean_difference": 0.0167, "mean_absolute_difference_as_percent_of_the_mean_size": 0.7, "mean_absolute_difference_in_changes_between_members_as_percent_of_their_mean_size": 25.0}}}, {"quantity": "the wurtzite phase's d33 with its plane clamped, in pm/V", "methods_and_checks": ["DFT, for one domain at 0 K, from structures that the learned potential PET-MAD proposed. Each functional has its own relaxations. Against measurements, the constants d of stress-free cells in r²SCAN+rVV10 had errors of −22 to +28% (9 values) in AlN and its alloys."], "members": [{"member": "Mg", "r²SCAN+rVV10": 9.38, "r²SCAN": 8.98, "PBEsol": 11.04, "LDA": 11.35, "HSE06": 9.54}, {"member": "Ca", "r²SCAN+rVV10": 9.21, "r²SCAN": 8.87, "PBEsol": 10.87, "LDA": 11.13, "HSE06": 9.38}, {"member": "Zn", "r²SCAN+rVV10": 9.07, "r²SCAN": 8.68, "PBEsol": 10.62, "LDA": 10.9, "HSE06": 9.23}], "agreement": {"margin": 0.05, "all methods": {"on_each_member's_sign": {"agree": 3, "disagree": 0}, "on_each_pair's_order": {"agree": 3, "disagree": 0}}, "r²SCAN against r²SCAN+rVV10": {"on_each_member's_sign": {"agree": 3, "disagree": 0}, "on_each_pair's_order": {"agree": 3, "disagree": 0}, "mean_difference": -0.377, "mean_absolute_difference_as_percent_of_the_mean_size": 4.1, "mean_absolute_difference_in_changes_between_members_as_percent_of_their_mean_size": 19.4}, "PBEsol against r²SCAN+rVV10": {"on_each_member's_sign": {"agree": 3, "disagree": 0}, "on_each_pair's_order": {"agree": 3, "disagree": 0}, "mean_difference": 1.62, "mean_absolute_difference_as_percent_of_the_mean_size": 17.6, "mean_absolute_difference_in_changes_between_members_as_percent_of_their_mean_size": 35.5}, "LDA against r²SCAN+rVV10": {"on_each_member's_sign": {"agree": 3, "disagree": 0}, "on_each_pair's_order": {"agree": 3, "disagree": 0}, "mean_difference": 1.91, "mean_absolute_difference_as_percent_of_the_mean_size": 20.7, "mean_absolute_difference_in_changes_between_members_as_percent_of_their_mean_size": 45.2}, "HSE06 against r²SCAN+rVV10": {"on_each_member's_sign": {"agree": 3, "disagree": 0}, "on_each_pair's_order": {"agree": 3, "disagree": 0}, "mean_difference": 0.163, "mean_absolute_difference_as_percent_of_the_mean_size": 1.8, "mean_absolute_difference_in_changes_between_members_as_percent_of_their_mean_size": 3.2}}}, {"quantity": "the wurtzite phase's thickness coupling kt², in %", "methods_and_checks": ["DFT, for one domain at 0 K, from structures that the learned potential PET-MAD proposed. Each functional has its own relaxations. Against measurements, the coupling of stress-free cells in r²SCAN+rVV10 had errors of −4 to +94% (7 values) in AlN and its alloys."], "members": [{"member": "Mg", "r²SCAN+rVV10": 16.4, "r²SCAN": 15.3, "PBEsol": 18.6, "LDA": 20.1, "HSE06": 16.9}, {"member": "Ca", "r²SCAN+rVV10": 15.8, "r²SCAN": 14.9, "PBEsol": 18.0, "LDA": 19.4, "HSE06": 16.3}, {"member": "Zn", "r²SCAN+rVV10": 15.7, "r²SCAN": 14.7, "PBEsol": 17.7, "LDA": 19.1, "HSE06": 16.2}], "agreement": {"margin": 0.15, "all methods": {"on_each_member's_sign": {"agree": 3, "disagree": 0}, "on_each_pair's_order": {"agree": 2, "disagree": 0, "too_close_to_tell": 1}}, "r²SCAN against r²SCAN+rVV10": {"on_each_member's_sign": {"agree": 3, "disagree": 0}, "on_each_pair's_order": {"agree": 2, "disagree": 0, "too_close_to_tell": 1}, "mean_difference": -1.0, "mean_absolute_difference_as_percent_of_the_mean_size": 6.3, "mean_absolute_difference_in_changes_between_members_as_percent_of_their_mean_size": 28.6}, "PBEsol against r²SCAN+rVV10": {"on_each_member's_sign": {"agree": 3, "disagree": 0}, "on_each_pair's_order": {"agree": 2, "disagree": 0, "too_close_to_tell": 1}, "mean_difference": 2.13, "mean_absolute_difference_as_percent_of_the_mean_size": 13.4, "mean_absolute_difference_in_changes_between_members_as_percent_of_their_mean_size": 28.6}, "LDA against r²SCAN+rVV10": {"on_each_member's_sign": {"agree": 3, "disagree": 0}, "on_each_pair's_order": {"agree": 2, "disagree": 0, "too_close_to_tell": 1}, "mean_difference": 3.57, "mean_absolute_difference_as_percent_of_the_mean_size": 22.3, "mean_absolute_difference_in_changes_between_members_as_percent_of_their_mean_size": 42.9}, "HSE06 against r²SCAN+rVV10": {"on_each_member's_sign": {"agree": 3, "disagree": 0}, "on_each_pair's_order": {"agree": 2, "disagree": 0, "too_close_to_tell": 1}, "mean_difference": 0.5, "mean_absolute_difference_as_percent_of_the_mean_size": 3.1, "mean_absolute_difference_in_changes_between_members_as_percent_of_their_mean_size": 0.0}}}, {"quantity": "the wurtzite phase's C33, in GPa", "methods_and_checks": ["DFT, for one domain at 0 K, from structures that the learned potential PET-MAD proposed. Each functional has its own relaxations. Against measurements, the stiffness of stress-free cells in r²SCAN+rVV10 had errors of −16 to +14% (19 values) in AlN and its alloys."], "members": [{"member": "Mg", "r²SCAN+rVV10": 242.0, "r²SCAN": 244.0, "PBEsol": 217.0, "LDA": 222.0, "HSE06": 239.0}, {"member": "Ca", "r²SCAN+rVV10": 242.0, "r²SCAN": 243.0, "PBEsol": 217.0, "LDA": 223.0, "HSE06": 240.0}, {"member": "Zn", "r²SCAN+rVV10": 246.0, "r²SCAN": 248.0, "PBEsol": 221.0, "LDA": 227.0, "HSE06": 243.0}], "agreement": {"margin": 1.5, "all methods": {"on_each_member's_sign": {"agree": 3, "disagree": 0}, "on_each_pair's_order": {"agree": 2, "disagree": 0, "too_close_to_tell": 1}}, "r²SCAN against r²SCAN+rVV10": {"on_each_member's_sign": {"agree": 3, "disagree": 0}, "on_each_pair's_order": {"agree": 2, "disagree": 0, "too_close_to_tell": 1}, "mean_difference": 1.67, "mean_absolute_difference_as_percent_of_the_mean_size": 0.7, "mean_absolute_difference_in_changes_between_members_as_percent_of_their_mean_size": 25.0}, "PBEsol against r²SCAN+rVV10": {"on_each_member's_sign": {"agree": 3, "disagree": 0}, "on_each_pair's_order": {"agree": 2, "disagree": 0, "too_close_to_tell": 1}, "mean_difference": -25.0, "mean_absolute_difference_as_percent_of_the_mean_size": 10.3, "mean_absolute_difference_in_changes_between_members_as_percent_of_their_mean_size": 0.0}, "LDA against r²SCAN+rVV10": {"on_each_member's_sign": {"agree": 3, "disagree": 0}, "on_each_pair's_order": {"agree": 2, "disagree": 0, "too_close_to_tell": 1}, "mean_difference": -19.3, "mean_absolute_difference_as_percent_of_the_mean_size": 7.9, "mean_absolute_difference_in_changes_between_members_as_percent_of_their_mean_size": 25.0}, "HSE06 against r²SCAN+rVV10": {"on_each_member's_sign": {"agree": 3, "disagree": 0}, "on_each_pair's_order": {"agree": 2, "disagree": 0, "too_close_to_tell": 1}, "mean_difference": -2.67, "mean_absolute_difference_as_percent_of_the_mean_size": 1.1, "mean_absolute_difference_in_changes_between_members_as_percent_of_their_mean_size": 25.0}}}]}